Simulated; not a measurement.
{"formula": "Tl2MnU2Se6", "space_group": "C2/m", "property": "orbital make-up of the electronic states", "method": {"name": "r²SCAN+rVV10, with Löwdin's projections of the states", "program": "our DFT code", "known_error": "In our tests on 61 crystals, our DFT code and VASP agreed within 0.05 eV on a centre and 1 point on a share nine times in ten, but another choice of orbitals often changes a share by 10 to 60% of itself, and typically moves a centre by 0.1 eV, or by 0.3 for an early metal's d and 0.7 for a metal's p."}, "notes": ["Our DFT code projects the states on free atoms' orbitals, made orthogonal by Löwdin's method, and our own script averages over energy, so counts and shares are approximate.", "A shell's centre is the mean energy of the middle 80% of its filled states, over all its element's atoms, and its marks are the means around their 10% and 90% points. Its count includes its share of the bonds, so a formally empty shell has one too.", "Energies are from the Fermi level, and states are counted down to −12 eV, or −17 for Tl 6s, Tl 6p, U 6d and Se 4p. A shell may have gaps between its marks, so its centre is a mean and needn't be a level. Weight in a distant band can pull a mark far out, and the centre too.", "In reality the 5f states of U are much changed by spin–orbit coupling and by correlation, which are left out, so their figures are only a rough guide.", "Densities of states are of both spins, and are converged to about 5%, except beside narrow peaks and in dips. Those at the Fermi level are averaged over about 0.1 eV, so beside a steep edge they take in its tail.", "The rest of the states lies in shells that aren't named, such as most elements' outer s, or in no orbital, as between the atoms. Most metals' empty p shells aren't projected on, so their neighbours' counts and shares take in part of that weight.", "The d shell of U is wide enough to take in part of the neighbours' states, so its weight in the filled states and at the Fermi level can be too high.", "These states are calculated without spin–orbit coupling, which would split Se 4p and Tl 6p.", "The remaining notes are on the crystal's structure and ground state.", "A partly filled 5f shell has several states in r²SCAN, and a calculation can end in one that is up to 0.1 eV per atom above the lowest, with another gap and another ranking of the magnetic orders.", "The ground state's moments on uranium are the spins alone, without the orbital moments that spin–orbit coupling brings. The real moments on uranium, and their order, may be quite different, or they may vanish.", "r²SCAN puts the filled 5f levels of uranium too high and the empty ones too low, which can close a gap, and then makes its magnetic order unreliable.", "Without a U, r²SCAN+rVV10 can turn an insulating sulfide or selenide with moments into a metal, as r²SCAN did GaV₄S₈ in our tests, though most such metals had no gap in HSE06 either.", "r²SCAN+rVV10 can give a metal moments that are too large, or that the real one lacks, and can choose the wrong order."], "caution": "The crystal's structure or ground state is in some doubt; see the notes after the results.", "structure": {"cell": {"a": 7.021, "b": 12.134, "c": 8.074, "beta": 106.98}, "sites": [["Tl", "4g", 0, 0.1676, 0], ["Mn", "2c", 0, 0, 0.5], ["U", "4h", 0, 0.3336, 0.5], ["Se", "4i", 0.2556, 0, 0.3023], ["Se", "8j", 0.2326, 0.1643, 0.7035]], "relaxed_in": "r²SCAN+rVV10", "starting_structure": "a calculated one from the Alexandria database"}, "values": {"filled_shells": {"Tl 6s": {"electrons_per_atom": 1.9, "centre_eV": -5.14, "lower_mark_eV": -6.5, "upper_mark_eV": -1.7}, "Tl 6p": {"electrons_per_atom": 0.9, "centre_eV": null, "lower_mark_eV": null, "upper_mark_eV": -2.0}, "Mn 3d": {"electrons_per_atom": 5.3, "centre_eV": -3.65, "lower_mark_eV": -4.4, "upper_mark_eV": -1.8}, "U 6d": {"electrons_per_atom": 2.4, "centre_eV": null, "lower_mark_eV": null, "upper_mark_eV": -1.9}, "U 5f": {"electrons_per_atom": 2.9, "centre_eV": -1.02, "lower_mark_eV": -2.6, "upper_mark_eV": -0.3}, "Se 4p": {"electrons_per_atom": 4.5, "centre_eV": -2.94, "lower_mark_eV": -4.6, "upper_mark_eV": -1.7}}, "states_at_the_fermi_level_per_eV_per_atom": 0.21, "mean_states_per_eV_per_atom_in_ranges_from_the_fermi_level": {"−1.5 to 0 eV": 0.41, "−0.3 to 0 eV": 0.23, "0 to 0.3 eV": 0.23, "0 to 1.5 eV": 0.79}, "shares_at_the_fermi_level_percent": {"U 5f": 79, "Se 4p": 11, "U 6d": 5, "Tl 6p": 1, "the rest": 2}, "states_at_the_fermi_level_per_eV_per_atom_of_its_element": {"Tl 6s": 0.003, "Tl 6p": 0.012, "Mn 3d": 0.011, "U 6d": 0.06, "U 5f": 0.91, "Se 4p": 0.043}}, "ground_state": {"method": "r²SCAN+rVV10", "program": "our DFT code", "energy_above_hull_meV_per_atom": 43, "magnetic_order": "ferromagnetic", "kind_of_order_is_decided_in_this_method": false}, "notes_on_the_results": {"notes": ["Part of Tl 6p lies far down, among the s bands, which pull its lower mark down to −13.0 eV, and can pull its centre too, which comes out at −4.89 eV, so neither is given as a value.", "Part of U 6d lies far down, among the s bands, which pull its lower mark down to −13.1 eV, and can pull its centre too, which comes out at −4.60 eV, so neither is given as a value.", "Within 1.5 eV of the Fermi level the density of states, per eV and atom and averaged over about 0.1 eV, is highest (2.78) at the upper end of that range. Within 1.5 eV of the Fermi level it is lowest (0.15) at −0.55 eV.", "The remaining notes are on the crystal's structure and ground state.", "The magnetic order is undecided, since the lowest states are too close to rank with confidence."]}, "run_times": {"this_property": ["Our DFT code, r²SCAN+rVV10 single point with density of states (11 atoms, 180 k-points, 1,089-point k-mesh for the density of states, spin-polarised): 3.6 min on 16 vCPUs (Intel Xeon)."]}}